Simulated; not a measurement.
{"formula": "BiCuO3", "space_group": "Pnma", "property": "lattice thermal conductivity", "of": {"temperature_K": 300}, "method": {"name": "the phonons' Boltzmann equation with three-phonon, four-phonon and isotope scattering, and wave-like tunnelling between branches, on forces from r²SCAN", "program": "The DFT code, phono3py 4.13 and FourPhonon 1.3, with our own scripts for the force constants", "known_error": "In our test of r²SCAN near 300 K on 44 crystals that are bonded in three dimensions, it lay typically 13% above single crystals' measured values and 50% above polycrystals', and one in ten was off by a factor of 2."}, "notes": ["The crystal is taken as perfectly ordered, and any mixing of its elements on one kind of site, as in a solid solution, would usually lower the conductivity, and greatly if their masses differ widely.", "The conductivity is a mean over directions, for the perfect lattice as it is at 0 K, whether or not that survives to this temperature.", "The force constants were fitted to the forces in 70 randomly displaced supercells, with Born charges found by perturbation theory with r²SCAN.", "The strongest bonds set the cubic forces' share, which says little of a loosely held atom.", "The carriers' medians are weighted by the heat that each mode carries, and that of the free path needn't be the product of the other two. These medians follow whichever modes still carry the heat, so more scattering can raise them.", "Branches are counted from the lowest at each wavevector.", "The phonons' mesh has 315 wavevectors, and a listed mode's share of the heat is that of all its equivalent wavevectors together. The modes nearest Γ also stand for the longer waves that the mesh misses, so their shares, and those of the lowest frequencies, depend on the mesh.", "Tunnelling between branches is in the conductivity, and is left out of the shares of the heat and of the medians.", "The grains' walls are taken to scatter every phonon. The values by axis within one grain have the bulk crystal's tunnelling.", "An element's sites are numbered in the order in which the structure lists them.", "Wavevectors q are in the reciprocal axes of the conventional cell.", "The vibrations are calculated without spin–orbit coupling, which can shift them with such heavy atoms.", "The remaining notes are on the crystal's structure and ground state.", "r²SCAN binds monovalent Cu in oxides too weakly against divalent Cu and the metal, by about 0.1 eV for each Cu atom in our test against measurement. So it makes Cu₂O unstable against CuO and Cu, though the real one is stable.", "r²SCAN puts Cu's and Ag's filled d levels too high, so such a compound's gap is typically 0.8 to 1.5 eV too narrow, and can close."], "caution": "The crystal's structure or ground state is in some doubt; see the notes after the results.", "values": {"conductivity_W_per_m_K": 4.8, "conductivity_by_axis_W_per_m_K": {"a": 4.0, "b": 6.7, "c": 3.7}, "isotopically_pure_conductivity_W_per_m_K": 4.8, "conductivity_in_100_nm_grains_W_per_m_K": 3.3, "conductivity_by_axis_within_one_100_nm_grain_W_per_m_K": {"a": 2.6, "b": 5.0, "c": 2.3}, "frequency_below_which_heat_is_carried_in_100_nm_grains_cm-1": {"50%": 57, "90%": 283}, "percent_of_heat_by_the_lowest_three_branches_in_100_nm_grains": 55, "lattice_thermal_diffusivity_mm2_per_s": 2.1, "isochoric_heat_capacity_MJ_per_m3_K": 2.24, "heat_carriers": {"median_free_path_nm": 32, "median_speed_km_per_s": 2.0, "median_lifetime_ps": 18, "percent_of_heat_capacity_that_carries_half_the_heat": 1.4}, "frequency_below_which_heat_is_carried_cm-1": {"50%": 43, "90%": 234}, "percent_of_heat_by_frequency_cm-1": {"0 to 50": 57, "50 to 100": 23, "100 to 150": 5, "150 to 200": 3, "200 to 250": 2, "250 to 300": 3, "300 to 350": 1, "350 to 400": 1, "over 400": 5}, "percent_of_heat_by_branch": {"1": 28, "2": 22, "3": 18, "4": 4, "5": 3, "6": 2, "7 to 60": 22}, "modes_that_carry_the_most_heat": [{"branch": 2, "at": "q = (0, 0, 1/9)", "equivalent_wavevectors": 2, "frequency_cm-1": 18, "speed_km_per_s": 2.6, "lifetime_ps": 160, "percent_of_heat": 3.5}, {"branch": 3, "at": "q = (0, 1/7, 0)", "equivalent_wavevectors": 2, "frequency_cm-1": 28, "speed_km_per_s": 3.4, "lifetime_ps": 56, "percent_of_heat": 2.5}, {"branch": 2, "at": "q = (1/5, 0, 0)", "equivalent_wavevectors": 2, "frequency_cm-1": 22, "speed_km_per_s": 2.8, "lifetime_ps": 76, "percent_of_heat": 2.2}, {"branch": 1, "at": "q = (0, 0, 1/9)", "equivalent_wavevectors": 2, "frequency_cm-1": 15, "speed_km_per_s": 2.1, "lifetime_ps": 150, "percent_of_heat": 2.2}, {"branch": 3, "at": "q = (1/5, 0, 0)", "equivalent_wavevectors": 2, "frequency_cm-1": 22, "speed_km_per_s": 2.8, "lifetime_ps": 75, "percent_of_heat": 2.2}, {"branch": 2, "at": "q = (0, 1/7, 0)", "equivalent_wavevectors": 2, "frequency_cm-1": 23, "speed_km_per_s": 2.8, "lifetime_ps": 67, "percent_of_heat": 2.1}, {"branch": 1, "at": "q = (0, 1/7, 1/9)", "equivalent_wavevectors": 4, "frequency_cm-1": 18, "speed_km_per_s": 2.0, "lifetime_ps": 77, "percent_of_heat": 2.0}, {"branch": 1, "at": "q = (1/5, 0, 1/9)", "equivalent_wavevectors": 4, "frequency_cm-1": 14, "speed_km_per_s": 1.6, "lifetime_ps": 120, "percent_of_heat": 2.0}], "heat_capacity_weighted_anharmonic_linewidth_percent_of_frequency": 1.8, "cubic_forces_at_classical_thermal_displacements_percent_of_harmonic": 15, "four_phonon_percent_of_heat_carrying_phonons_scattering": 8, "tunnelling_percent_of_conductivity": 4}, "structure": {"cell": {"a": 8.892, "b": 6.124, "c": 5.299}, "sites": [["Bi", "4c", 0.1832, 0.25, 0.5123], ["Cu", "4a", 0, 0, 0], ["O", "4c", 0.4266, 0.25, 0.6507], ["O", "8d", 0.1701, 0.4963, 0.8163]], "relaxed_in": "r²SCAN", "starting_structure": "a calculated one from the Alexandria database"}, "ground_state": {"method": "r²SCAN", "program": "dft", "energy_above_hull_meV_per_atom": 28, "magnetic_order": "none"}, "notes_on_the_results": {"notes": ["The conductivity would be 9% higher without four-phonon scattering, and 1% lower in the relaxation-time approximation.", "Our own correction for the longest sound waves, which phono3py's mesh samples poorly, gives 13% of the conductivity.", "Tunnelling isn't calculated again for the mean values without four-phonon scattering, with one isotope of each element and in grains, but is held at 0.21 W/(m K).", "By the fitted force constants, the lowest optical mode at Γ is 58 cm⁻¹, moving the atoms mostly along c, with 89% of its kinetic energy on Bi and 11% on O; and the lowest mode of the waves that double the cell, at q = (1/2, 0, 0), is 36 cm⁻¹, moving the atoms mostly along c, with 71% of its kinetic energy on Bi, 16% on O (12% on O2) and 13% on Cu. Under 40 cm⁻¹ the fit can be off by tens of cm⁻¹, and can hide a weak instability.", "A separate calculation of its harmonic spectrum, by frozen waves, found no imaginary mode at its own wavevectors.", "The remaining notes are on the crystal's structure and ground state.", "The crystal's relaxation moved far from the starting structure."]}, "run_times": {"this_property": ["Drawing of randomly displaced supercells: 2 s on 4 vCPUs (Intel Xeon).", "r²SCAN single point, 74 runs: from 12 s (60 atoms, 2×2×2 k-mesh) to 53 s (100 atoms, 12 k-points) on 16 vCPUs (AMD EPYC), summing to 33 min.", "r²SCAN DFPT permittivity and Born charges with their ground state (20 atoms, 90 k-points, further k-points of its own for the field's response): 30 s on 16 vCPUs (AMD EPYC).", "phono3py and FourPhonon, phonon Boltzmann transport with three-phonon scattering and randomly sampled four-phonon processes, after a fit of force constants to given forces (20 atoms, 315 three-phonon q-points): 4.5 min on 16 vCPUs (AMD EPYC).", "Together these used 10 vCPU-hours."]}}